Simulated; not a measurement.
{"material": "amorphous TiO₂ on Si", "family": "amorphous insulators on silicon, germanium and other cubic channels", "design": {"channel": "Si", "host": "Ti", "guest": null, "share": 0.4, "nitrogen": 0}, "what": "one periodic stack of amorphous TiO₂ and Si(001), with two interfaces", "formula": "Ti38O92Si88", "method": "A stack is periodic, with two abrupt interfaces on Si(001), and has no native oxide, interlayer, hydrogen or fixed charge. The insulator has just enough extra anions to take the electrons of the faces' cut bonds. The insulator was melted and quenched between the faces by the learned potential PET-MAD, with every mass set to 25 u, under restraints that keep the channel whole, its back bonds free of anions, the anions apart and the film unpolarised. Then r²SCAN relaxed it for up to about eight steps at one k-point, with the channel's inner planes held, and lined up the two sides by the potentials at their atoms. The insulator's edges are medians over 6 cells of the glass alone, which PET-MAD quenched and r²SCAN relaxed. They are from PBE0 with 1/ε∞ of exact exchange, in one snapshot of PET-MAD's zero-point and 300 K vibrations. The channel's edges are HSE06's at r²SCAN's lattice, with the valence edge raised as spin–orbit coupling raises r²SCAN's. The code is our DFT code, but for the channel's lattice and spin–orbit shift and the glass's ε∞, which are VASP's.", "check_against_measurements": {"summary": "This method failed its check, against internal photoemission from one group on 12 channels and photoemission from seven groups on silicon. Between channels, a change in the insulator's conduction edge over the channel's valence edge was 0.68 eV off (root mean square), where 0.5 was allowed and predicting no change gives 0.70. A change of insulator was 0.69 eV off for electrons, against 0.64, and 0.87 for holes, against 0.92. Without silica, both were about twice as far off as predicting no change. Against internal photoemission, the conduction edges of insulators other than silica lay 0.5 eV too low on silicon, on average, and 0.5 eV too high on germanium. Barriers for holes were 0.7 eV too high on average, and Al₂O₃'s and HfO₂'s on silicon 0.9 to 2.3 eV too high. Nine of the alloy channels weren't compared, SiGe among them. The channel's gap, which the barrier for electrons subtracts, is unchecked, as are the density, the permittivity and the bonds.", "properties": {}}, "caveats": ["The potential feels no long-range field, and it sets where the ions near the interface end up, and so the interface's dipole. Melting eight pairs again in r²SCAN moved their mean barriers by up to 0.7 eV, and the standard errors leave that out.", "A stack has a gap if r²SCAN gives it over 0.3 eV at its one k-point. The others are averaged in, and the mean is unsound if they are the majority.", "By our own rule, a cell is partly crystallised if its cations' strongest Bragg peak is over half a perfect crystal's. Glassy ones have 0.15 to 0.4 of it, and some lie between.", "The hybrid's gaps of these glasses can miss those of real films by about 2 eV either way. Silica's is 9.9 eV against a measured 8.9 (Afanas'ev and Stesmans, 2000)."], "against_photoemission": "In this design's mean, the barrier for holes is 1.27 eV above one group's measured value.", "this_stack": {"electron_barrier_ev": null, "hole_barrier_ev": null, "r2scan_gap_at_one_k_point_ev": 0.231}, "mean_of_all_stacks": {"electron_barrier_ev": null, "hole_barrier_ev": null, "percent_with_a_gap": 20.0}, "partly_crystallised": false, "strongest_bragg_peak_of_the_cations": 0.192, "mean_atom_of_the_channel_faces": {"bonds_to_insulator_anions": 2.0, "bonds_to_insulator_cations": 0.0, "bonds_along_the_face": 0.0, "share_with_under_four_bonds": 0.0}, "largest_force_left_ev_angstrom": 0.769, "quench_ps": 14.4, "structure_from_learned_potential": {"lattice_angstrom": [[10.88, 0.0, 0.0], [0.0, 10.88, 0.0], [0.0, 0.0, 30.149]], "sites_fractional": [["Si", 0.0222, 0.0189, 0.4559], ["Si", 0.2307, 0.2305, 0.4563], ["Si", 0.9745, 0.4776, 0.4526], ["Si", 0.2726, 0.7583, 0.4563], ["Si", 0.4654, 0.98, 0.4538], ["Si", 0.7819, 0.2601, 0.45], ["Si", 0.5105, 0.5176, 0.4413], ["Si", 0.7151, 0.7183, 0.4483], ["Si", 0.1277, 0.3768, 0.4099], ["Si", 0.3672, 0.1235, 0.4075], ["Si", 0.1265, 0.87, 0.4112], ["Si", 0.3738, 0.6355, 0.4019], ["Si", 0.63, 0.3675, 0.4064], ["Si", 0.8838, 0.1183, 0.4057], ["Si", 0.6168, 0.8765, 0.4084], ["Si", 0.869, 0.6189, 0.4062], ["Si", 0.0046, 0.2512, 0.3618], ["Si", 0.245, 0.9962, 0.3621], ["Si", 0.999, 0.7495, 0.3637], ["Si", 0.2487, 0.5003, 0.3619], ["Si", 0.498, 0.2464, 0.3624], ["Si", 0.7485, 0.9983, 0.3627], ["Si", 0.5014, 0.7561, 0.359], ["Si", 0.7486, 0.4955, 0.3599], ["Si", 0.125, 0.125, 0.3157], ["Si", 0.375, 0.375, 0.3157], ["Si", 0.125, 0.625, 0.3157], ["Si", 0.375, 0.875, 0.3157], ["Si", 0.625, 0.125, 0.3157], ["Si", 0.875, 0.375, 0.3157], ["Si", 0.625, 0.625, 0.3157], ["Si", 0.875, 0.875, 0.3157], ["Si", 0.0, 0.0, 0.2706], ["Si", 0.25, 0.25, 0.2706], ["Si", 0.0, 0.5, 0.2706], ["Si", 0.25, 0.75, 0.2706], ["Si", 0.5, 0.0, 0.2706], ["Si", 0.75, 0.25, 0.2706], ["Si", 0.5, 0.5, 0.2706], ["Si", 0.75, 0.75, 0.2706], ["Si", 0.125, 0.375, 0.2255], ["Si", 0.375, 0.125, 0.2255], ["Si", 0.125, 0.875, 0.2255], ["Si", 0.375, 0.625, 0.2255], ["Si", 0.625, 0.375, 0.2255], ["Si", 0.875, 0.125, 0.2255], ["Si", 0.625, 0.875, 0.2255], ["Si", 0.875, 0.625, 0.2255], ["Si", 0.0, 0.25, 0.1804], ["Si", 0.25, 0.0, 0.1804], ["Si", 0.0, 0.75, 0.1804], ["Si", 0.25, 0.5, 0.1804], ["Si", 0.5, 0.25, 0.1804], ["Si", 0.75, 0.0, 0.1804], ["Si", 0.5, 0.75, 0.1804], ["Si", 0.75, 0.5, 0.1804], ["Si", 0.125, 0.125, 0.1353], ["Si", 0.375, 0.375, 0.1353], ["Si", 0.125, 0.625, 0.1353], ["Si", 0.375, 0.875, 0.1353], ["Si", 0.625, 0.125, 0.1353], ["Si", 0.875, 0.375, 0.1353], ["Si", 0.625, 0.625, 0.1353], ["Si", 0.875, 0.875, 0.1353], ["Si", 0.0027, 0.9954, 0.0915], ["Si", 0.2482, 0.2538, 0.0881], ["Si", 0.9961, 0.5006, 0.0894], ["Si", 0.2557, 0.7487, 0.0908], ["Si", 0.4926, 0.0038, 0.0875], ["Si", 0.7487, 0.254, 0.0909], ["Si", 0.5041, 0.4956, 0.0897], ["Si", 0.7465, 0.7548, 0.089], ["Si", 0.1145, 0.3728, 0.0428], ["Si", 0.3751, 0.1381, 0.0393], ["Si", 0.1364, 0.8788, 0.0467], ["Si", 0.3769, 0.6188, 0.0462], ["Si", 0.6345, 0.3806, 0.0422], ["Si", 0.8682, 0.117, 0.0506], ["Si", 0.612, 0.8707, 0.0425], ["Si", 0.8786, 0.6346, 0.0445], ["Si", 0.9996, 0.2177, 0.003], ["Si", 0.2247, 0.0268, 0.9984], ["Si", 0.0339, 0.7363, 0.003], ["Si", 0.2294, 0.5198, 0.0025], ["Si", 0.5317, 0.2422, 0.9944], ["Si", 0.7246, 0.0197, 0.0044], ["Si", 0.5097, 0.719, 0.9965], ["Si", 0.7395, 0.5321, 0.998], ["O", 0.9343, 0.6024, 0.5762], ["Ti", 0.2566, 0.0731, 0.8965], ["Ti", 0.5173, 0.9376, 0.591], ["O", 0.9326, 0.9492, 0.8757], ["O", 0.0622, 0.736, 0.8402], ["O", 0.5135, 0.1076, 0.6804], ["O", 0.9774, 0.9716, 0.5044], ["O", 0.5459, 0.8831, 0.8858], ["O", 0.2214, 0.68, 0.4977], ["O", 0.4598, 0.3849, 0.8583], ["O", 0.5936, 0.5968, 0.7075], ["O", 0.9817, 0.2715, 0.7716], ["O", 0.5731, 0.6209, 0.8848], ["O", 0.8574, 0.7558, 0.6519], ["O", 0.607, 0.7052, 0.7958], ["O", 0.434, 0.9945, 0.7668], ["O", 0.7898, 0.9678, 0.9602], ["O", 0.3899, 0.3016, 0.5853], ["Ti", 0.1926, 0.653, 0.723], ["O", 0.4079, 0.44, 0.4693], ["Ti", 0.1745, 0.496, 0.6441], ["O", 0.2496, 0.032, 0.6851], ["O", 0.6879, 0.4039, 0.7721], ["O", 0.3392, 0.8404, 0.8466], ["Ti", 0.3742, 0.1038, 0.7233], ["O", 0.779, 0.7868, 0.4904], ["Ti", 0.4172, 0.3848, 0.5274], ["Ti", 0.2283, 0.7243, 0.826], ["Ti", 0.0711, 0.3538, 0.8147], ["O", 0.2821, 0.2596, 0.5082], ["O", 0.6954, 0.7278, 0.5755], ["O", 0.1007, 0.3568, 0.6586], ["O", 0.2939, 0.2528, 0.6944], ["Ti", 0.6283, 0.2508, 0.7708], ["Ti", 0.9012, 0.3585, 0.9128], ["O", 0.458, 0.4854, 0.7724], ["O", 0.1046, 0.1159, 0.9905], ["Ti", 0.0631, 0.9365, 0.5592], ["O", 0.2462, 0.3723, 0.7783], ["O", 0.744, 0.153, 0.7406], ["O", 0.0035, 0.8798, 0.7001], ["Ti", 0.9253, 0.6436, 0.8015], ["O", 0.4559, 0.802, 0.5682], ["O", 0.4102, 0.0708, 0.596], ["O", 0.0397, 0.4477, 0.9274], ["Ti", 0.1539, 0.1927, 0.6643], ["O", 0.2156, 0.2223, 0.9163], ["O", 0.6272, 0.1267, 0.9921], ["Ti", 0.8726, 0.8672, 0.9237], ["O", 0.0348, 0.6629, 0.7477], ["O", 0.6544, 0.9782, 0.5546], ["O", 0.2095, 0.4102, 0.8553], ["O", 0.8014, 0.5022, 0.9494], ["Ti", 0.6199, 0.1531, 0.53], ["O", 0.2862, 0.5115, 0.6955], ["Ti", 0.0152, 0.9124, 0.826], ["O", 0.7278, 0.3778, 0.8885], ["O", 0.6242, 0.6243, 0.9857], ["Ti", 0.1438, 0.9453, 0.7248], ["O", 0.1194, 0.1321, 0.4643], ["Ti", 0.4582, 0.7446, 0.8892], ["Ti", 0.6564, 0.0009, 0.6854], ["Ti", 0.3576, 0.4732, 0.8262], ["O", 0.8899, 0.8927, 0.5812], ["O", 0.39, 0.0771, 0.8562], ["O", 0.2619, 0.6265, 0.7795], ["Ti", 0.3535, 0.3823, 0.7349], ["O", 0.1554, 0.019, 0.8535], ["O", 0.6032, 0.2039, 0.8267], ["Ti", 0.2801, 0.1519, 0.5629], ["O", 0.2845, 0.4625, 0.9565], ["O", 0.8079, 0.635, 0.7514], ["O", 0.9799, 0.0168, 0.7783], ["O", 0.1768, 0.8728, 0.7866], ["Ti", 0.9199, 0.142, 0.745], ["O", 0.5556, 0.3038, 0.5189], ["Ti", 0.6297, 0.5634, 0.7635], ["O", 0.0262, 0.1278, 0.6974], ["Ti", 0.7309, 0.5853, 0.8946], ["O", 0.8553, 0.5335, 0.6662], ["O", 0.5081, 0.3573, 0.6666], ["O", 0.9944, 0.8036, 0.9574], ["O", 0.7797, 0.7373, 0.9116], ["O", 0.1736, 0.1926, 0.604], ["O", 0.4633, 0.2456, 0.7506], ["Ti", 0.3039, 0.9899, 0.8064], ["O", 0.2285, 0.0885, 0.7642], ["Ti", 0.1046, 0.6213, 0.5422], ["O", 0.6114, 0.6151, 0.4648], ["O", 0.6871, 0.8919, 0.7281], ["Ti", 0.5254, 0.649, 0.5801], ["O", 0.2688, 0.9852, 0.9486], ["O", 0.6229, 0.1959, 0.594], ["O", 0.4383, 0.7475, 0.9501], ["Ti", 0.7662, 0.8521, 0.5456], ["O", 0.3724, 0.8685, 0.4694], ["O", 0.06, 0.9897, 0.6191], ["Ti", 0.4932, 0.2228, 0.627], ["O", 0.1839, 0.527, 0.5835], ["O", 0.0851, 0.6165, 0.6699], ["Ti", 0.9287, 0.9234, 0.6463], ["Ti", 0.9158, 0.6541, 0.6986], ["O", 0.0186, 0.4998, 0.8075], ["O", 0.5156, 0.3007, 0.9452], ["Ti", 0.1893, 0.3874, 0.9145], ["Ti", 0.5686, 0.0331, 0.858], ["O", 0.9188, 0.252, 0.9586], ["O", 0.0261, 0.5338, 0.498], ["O", 0.5856, 0.9012, 0.643], ["O", 0.5053, 0.0622, 0.4971], ["O", 0.8757, 0.3691, 0.4657], ["O", 0.2074, 0.0171, 0.5422], ["O", 0.6243, 0.1256, 0.9014], ["O", 0.8174, 0.583, 0.8435], ["O", 0.235, 0.804, 0.7092], ["O", 0.135, 0.6317, 0.9904], ["O", 0.6515, 0.5357, 0.6119], ["Ti", 0.7104, 0.8349, 0.7843], ["Ti", 0.815, 0.6207, 0.6126], ["O", 0.4358, 0.6124, 0.6299], ["O", 0.4623, 0.5398, 0.5441], ["O", 0.1029, 0.7807, 0.5625], ["O", 0.8041, 0.0294, 0.66], ["O", 0.8743, 0.8139, 0.8037], ["O", 0.9783, 0.2999, 0.8637], ["Ti", 0.5864, 0.2909, 0.8874], ["Ti", 0.5457, 0.5168, 0.6583], ["O", 0.6749, 0.9638, 0.8173], ["O", 0.3342, 0.618, 0.8609], ["O", 0.7492, 0.1784, 0.4948]]}, "structure_after_r2scan": {"lattice_angstrom": [[10.88, 0.0, 0.0], [0.0, 10.88, 0.0], [0.0, 0.0, 30.149]], "sites_fractional": [["Si", 0.0238, 0.0192, 0.4529], ["Si", 0.2332, 0.2258, 0.4547], ["Si", 0.972, 0.4784, 0.4518], ["Si", 0.2831, 0.7622, 0.4495], ["Si", 0.4725, 0.9804, 0.4495], ["Si", 0.7855, 0.2592, 0.4504], ["Si", 0.5131, 0.5119, 0.4396], ["Si", 0.714, 0.7148, 0.448], ["Si", 0.129, 0.3778, 0.411], ["Si", 0.3696, 0.1238, 0.4059], ["Si", 0.1269, 0.8693, 0.4099], ["Si", 0.3791, 0.6307, 0.3992], ["Si", 0.6337, 0.3631, 0.4063], ["Si", 0.885, 0.1198, 0.405], ["Si", 0.623, 0.8754, 0.4072], ["Si", 0.8683, 0.6186, 0.4059], ["Si", 0.0061, 0.2528, 0.3616], ["Si", 0.2458, 0.9963, 0.3612], ["Si", 0.9985, 0.7486, 0.3629], ["Si", 0.2478, 0.4989, 0.3611], ["Si", 0.4997, 0.2473, 0.3615], ["Si", 0.7508, 0.9997, 0.3617], ["Si", 0.5045, 0.7569, 0.358], ["Si", 0.7484, 0.4949, 0.3598], ["Si", 0.125, 0.125, 0.3157], ["Si", 0.375, 0.375, 0.3157], ["Si", 0.125, 0.625, 0.3157], ["Si", 0.375, 0.875, 0.3157], ["Si", 0.625, 0.125, 0.3157], ["Si", 0.875, 0.375, 0.3157], ["Si", 0.625, 0.625, 0.3157], ["Si", 0.875, 0.875, 0.3157], ["Si", 0.0, 0.0, 0.2706], ["Si", 0.25, 0.25, 0.2706], ["Si", 0.0, 0.5, 0.2706], ["Si", 0.25, 0.75, 0.2706], ["Si", 0.5, 0.0, 0.2706], ["Si", 0.75, 0.25, 0.2706], ["Si", 0.5, 0.5, 0.2706], ["Si", 0.75, 0.75, 0.2706], ["Si", 0.125, 0.375, 0.2255], ["Si", 0.375, 0.125, 0.2255], ["Si", 0.125, 0.875, 0.2255], ["Si", 0.375, 0.625, 0.2255], ["Si", 0.625, 0.375, 0.2255], ["Si", 0.875, 0.125, 0.2255], ["Si", 0.625, 0.875, 0.2255], ["Si", 0.875, 0.625, 0.2255], ["Si", 0.0, 0.25, 0.1804], ["Si", 0.25, 0.0, 0.1804], ["Si", 0.0, 0.75, 0.1804], ["Si", 0.25, 0.5, 0.1804], ["Si", 0.5, 0.25, 0.1804], ["Si", 0.75, 0.0, 0.1804], ["Si", 0.5, 0.75, 0.1804], ["Si", 0.75, 0.5, 0.1804], ["Si", 0.125, 0.125, 0.1353], ["Si", 0.375, 0.375, 0.1353], ["Si", 0.125, 0.625, 0.1353], ["Si", 0.375, 0.875, 0.1353], ["Si", 0.625, 0.125, 0.1353], ["Si", 0.875, 0.375, 0.1353], ["Si", 0.625, 0.625, 0.1353], ["Si", 0.875, 0.875, 0.1353], ["Si", 0.0034, 0.995, 0.092], ["Si", 0.2481, 0.2535, 0.0886], ["Si", 0.9954, 0.5018, 0.0898], ["Si", 0.2547, 0.7495, 0.0909], ["Si", 0.4935, 0.0032, 0.0879], ["Si", 0.7496, 0.253, 0.0915], ["Si", 0.5039, 0.4962, 0.0903], ["Si", 0.7469, 0.7546, 0.0894], ["Si", 0.114, 0.3735, 0.0437], ["Si", 0.3759, 0.1378, 0.0401], ["Si", 0.1361, 0.8802, 0.0464], ["Si", 0.3765, 0.619, 0.0467], ["Si", 0.6363, 0.3817, 0.0435], ["Si", 0.8689, 0.1154, 0.0513], ["Si", 0.6135, 0.8709, 0.0427], ["Si", 0.8798, 0.637, 0.0443], ["Si", 0.0004, 0.2176, 0.0049], ["Si", 0.2248, 0.0296, 0.9993], ["Si", 0.0352, 0.7382, 0.0026], ["Si", 0.228, 0.521, 0.0039], ["Si", 0.5345, 0.2411, 0.9977], ["Si", 0.727, 0.0189, 0.0049], ["Si", 0.5104, 0.7195, 0.9982], ["Si", 0.7381, 0.5347, 0.9998], ["O", 0.8311, 0.644, 0.5724], ["Ti", 0.2536, 0.0731, 0.8969], ["Ti", 0.5175, 0.9079, 0.5886], ["O", 0.9278, 0.9487, 0.8728], ["O", 0.0581, 0.739, 0.8403], ["O", 0.5074, 0.1055, 0.6802], ["O", 0.9739, 0.9742, 0.5013], ["O", 0.548, 0.8872, 0.8881], ["O", 0.2431, 0.6814, 0.4929], ["O", 0.4499, 0.3823, 0.8657], ["O", 0.5755, 0.586, 0.7095], ["O", 0.9949, 0.2635, 0.7781], ["O", 0.5732, 0.6241, 0.8847], ["O", 0.8369, 0.757, 0.6572], ["O", 0.6102, 0.7086, 0.7954], ["O", 0.4366, 0.9935, 0.7675], ["O", 0.7924, 0.9705, 0.9596], ["O", 0.3953, 0.2901, 0.5831], ["Ti", 0.1937, 0.6511, 0.7254], ["O", 0.4124, 0.4312, 0.4677], ["Ti", 0.1949, 0.5156, 0.6376], ["O", 0.2424, 0.0378, 0.6874], ["O", 0.6887, 0.4068, 0.7749], ["O", 0.3449, 0.84, 0.8467], ["Ti", 0.3718, 0.1064, 0.7259], ["O", 0.7729, 0.7757, 0.4925], ["Ti", 0.4224, 0.3681, 0.5244], ["Ti", 0.2264, 0.7253, 0.8287], ["Ti", 0.0718, 0.3614, 0.8197], ["O", 0.2876, 0.2483, 0.507], ["O", 0.6288, 0.7423, 0.5841], ["O", 0.1355, 0.3696, 0.6527], ["O", 0.2849, 0.2565, 0.7046], ["Ti", 0.6336, 0.2529, 0.7747], ["Ti", 0.8959, 0.3643, 0.9185], ["O", 0.4579, 0.4845, 0.7804], ["O", 0.1059, 0.1193, 0.9893], ["Ti", 0.0468, 0.9368, 0.5555], ["O", 0.2483, 0.3678, 0.7887], ["O", 0.7553, 0.1602, 0.747], ["O", 0.0125, 0.8912, 0.6937], ["Ti", 0.919, 0.6426, 0.7994], ["O", 0.4052, 0.7924, 0.5751], ["O", 0.4251, 0.0584, 0.5908], ["O", 0.033, 0.45, 0.9359], ["Ti", 0.1566, 0.2042, 0.6664], ["O", 0.2117, 0.224, 0.913], ["O", 0.6296, 0.1262, 0.9925], ["Ti", 0.8748, 0.8697, 0.9233], ["O", 0.0341, 0.6702, 0.7459], ["O", 0.6504, 0.9558, 0.5531], ["O", 0.1967, 0.4376, 0.8611], ["O", 0.7995, 0.5053, 0.9506], ["Ti", 0.6279, 0.1354, 0.5295], ["O", 0.3077, 0.5107, 0.7032], ["Ti", 0.0157, 0.9102, 0.8246], ["O", 0.725, 0.3839, 0.89], ["O", 0.6231, 0.6247, 0.9853], ["Ti", 0.1443, 0.9411, 0.7256], ["O", 0.1213, 0.1298, 0.4636], ["Ti", 0.4592, 0.7484, 0.8915], ["Ti", 0.643, 0.9931, 0.6838], ["Ti", 0.3563, 0.4767, 0.8333], ["O", 0.8757, 0.8901, 0.5805], ["O", 0.3897, 0.0769, 0.8573], ["O", 0.2557, 0.6245, 0.7831], ["Ti", 0.3521, 0.3793, 0.7442], ["O", 0.1547, 0.012, 0.8542], ["O", 0.6, 0.21, 0.8303], ["Ti", 0.2864, 0.1357, 0.5627], ["O", 0.282, 0.461, 0.9577], ["O", 0.8082, 0.6242, 0.7493], ["O", 0.9952, 0.0084, 0.7718], ["O", 0.1818, 0.8692, 0.788], ["Ti", 0.9275, 0.1472, 0.7462], ["O", 0.5618, 0.2902, 0.5176], ["Ti", 0.6296, 0.5644, 0.7644], ["O", 0.0135, 0.1595, 0.6941], ["Ti", 0.7299, 0.5879, 0.8953], ["O", 0.8514, 0.5315, 0.6631], ["O", 0.5006, 0.3481, 0.6648], ["O", 0.9977, 0.8054, 0.956], ["O", 0.7804, 0.7393, 0.9124], ["O", 0.194, 0.1755, 0.6081], ["O", 0.4697, 0.2454, 0.7523], ["Ti", 0.3093, 0.9863, 0.8079], ["O", 0.2325, 0.0876, 0.7672], ["Ti", 0.1258, 0.6312, 0.5317], ["O", 0.6093, 0.6118, 0.4635], ["O", 0.6788, 0.8943, 0.7292], ["Ti", 0.4763, 0.6393, 0.5839], ["O", 0.2686, 0.9877, 0.9489], ["O", 0.6329, 0.1902, 0.5936], ["O", 0.4382, 0.7494, 0.9517], ["Ti", 0.7608, 0.8034, 0.551], ["O", 0.379, 0.8703, 0.4658], ["O", 0.0379, 0.0019, 0.6136], ["Ti", 0.4992, 0.2115, 0.6238], ["O", 0.1656, 0.5332, 0.5785], ["O", 0.0947, 0.6175, 0.6692], ["Ti", 0.9162, 0.9272, 0.6431], ["Ti", 0.9174, 0.6485, 0.6959], ["O", 0.0138, 0.5009, 0.8035], ["O", 0.5172, 0.3022, 0.9487], ["Ti", 0.1791, 0.3896, 0.9182], ["Ti", 0.5685, 0.0371, 0.861], ["O", 0.9141, 0.2503, 0.9611], ["O", 0.0192, 0.5486, 0.4964], ["O", 0.5681, 0.8915, 0.6452], ["O", 0.5141, 0.0581, 0.4934], ["O", 0.8759, 0.3702, 0.4677], ["O", 0.1994, 0.0096, 0.5422], ["O", 0.6249, 0.1287, 0.9042], ["O", 0.8149, 0.5885, 0.843], ["O", 0.2393, 0.8006, 0.7111], ["O", 0.1373, 0.6344, 0.9898], ["O", 0.5965, 0.5478, 0.6219], ["Ti", 0.7073, 0.8434, 0.7855], ["Ti", 0.7583, 0.626, 0.6224], ["O", 0.3664, 0.5817, 0.6277], ["O", 0.4525, 0.5288, 0.5434], ["O", 0.0777, 0.7744, 0.5553], ["O", 0.791, 0.0284, 0.6597], ["O", 0.8729, 0.8162, 0.7994], ["O", 0.9797, 0.3147, 0.8687], ["Ti", 0.5851, 0.2943, 0.8915], ["Ti", 0.4856, 0.5088, 0.6663], ["O", 0.6754, 0.971, 0.8195], ["O", 0.3359, 0.6252, 0.8648], ["O", 0.7544, 0.1721, 0.4941]]}, "definitions": "The barrier for holes is the channel's valence edge less the insulator's, and that for electrons is the insulator's conduction edge less the channel's. By our own rule, the glass's valence edge passes over one filled level for every 20 anions, which in oxides usually puts it 0.2 to 0.7 eV under the highest, and with nitrogen can put it further. Its conduction edge passes over up to as many empty levels that are spread over fewer than ten atoms.", "notes_on_the_results": {"why_null": "Most of this design's stacks have no gap, so charge can cross their interfaces and pin the line-up. The mean barriers are left null, as are those of each stack with no gap."}, "run_times": ["r²SCAN and HSE06 on the channel's crystal in our DFT code (8 atoms): 26 s on 16 vCPUs (Intel Xeon).", "melt, quench and vibrations of the glass with PET-MAD, 6 runs (105 atoms): 1,273 to 3,228 s each on 4 vCPUs (AMD EPYC, Intel Xeon).", "r²SCAN relaxation of the glass in our DFT code, 6 runs (105 atoms): 143 to 1,404 s each on 16 vCPUs (AMD EPYC, Intel Xeon).", "levels of the glass in our DFT code, once with HSE06 and twice with dielectric-dependent PBE0, 6 runs (105 atoms): 282 to 732 s each on 16 vCPUs (AMD EPYC).", "melt and quench of the insulator on the channel with PET-MAD, 10 runs (218 atoms): 821 to 1,758 s each on 16 vCPUs (AMD EPYC, Intel Xeon).", "r²SCAN relaxation of the stack in our DFT code, 10 runs (218 atoms): 138 to 265 s each on 16 vCPUs (AMD EPYC)."]}